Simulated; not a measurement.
{"formula": "Li2CuO2F", "space_group": "C2/m", "property": "relaxed structure and formation energy", "method": {"name": "r²SCAN", "program": "dft", "known_error": "On oxides and halides in our tests, it missed measured formation enthalpies by 0.07 eV per atom and volumes by 1% on average. Its competing phases and elements may have used any of our builds. Put on one zero, their energies agreed within 0.13 meV per atom in nine of ten, but about one magnetic run in fifty ended in another state."}, "notes": ["A learned potential took the relaxation's first steps, and DFT finished it. No distortion of lower symmetry was looked for, except any that an order of spins or orbitals brings, so the crystal may be unstable against one.", "The hull is built from a list of measured and predicted phases of these elements, in the same method. Most of those were relaxed by a learned potential and then loosely by DFT, which in a few left the potential's cell as it was.", "In our tests the cohesive energies of 22 transition metals missed by 0.4 eV per atom on average, and a compound carries its elements' errors in proportion.", "A label such as Li1 counts that element's sites, in the structure's order.", "The formation energy is relative to bcc Li, fcc Cu, O₂ molecules and F₂ molecules.", "Our list of phases has no other structure of this formula, so none was compared.", "In our tests on oxides and fluorides of Cu or Ag that is beyond divalent, the gap in r²SCAN was typically 45 to 65% narrower than HSE06's, which may itself be too wide."], "structure": {"cell": {"a": 5.582, "b": 2.705, "c": 14.538, "beta": 100.76}, "sites": [["Li", "2a", 0, 0, 0], ["Li", "2d", 0, 0.5, 0.5], ["Li", "4i", 0.1743, 0, 0.8375], ["Cu", "4i", 0.343, 0, 0.6692], ["O", "4i", 0.1611, 0, 0.2465], ["O", "4i", 0.1537, 0, 0.4152], ["F", "4i", 0.3892, 0, 0.0793]], "relaxed_in": "r²SCAN", "before_relaxation": {"source": "a calculated one, made by putting other elements into a structure from the Materials Project or the Crystallography Open Database and relaxing it with the learned potential PET-OMat", "space_group": "C2/m", "cell": {"a": 5.749, "b": 2.737, "c": 14.707, "beta": 99.34}, "sites": [["Li", "2a", 0, 0, 0], ["Li", "2d", 0, 0.5, 0.5], ["Li", "4i", 0.1581, 0, 0.8353], ["Cu", "4i", 0.3354, 0, 0.668], ["O", "4i", 0.1635, 0, 0.247], ["O", "4i", 0.1666, 0, 0.4169], ["F", "4i", 0.391, 0, 0.0799]]}}, "values": {"formation_energy_eV_per_atom": -1.878, "energy_above_hull_meV_per_atom": 33, "cohesive_energy_eV_per_atom": 4.15, "band_gap_eV": 0.91, "gap_is_direct": false, "least_direct_gap_eV": 1.24, "density_g_per_cm3": 3.96, "volume_Å3_per_atom": 8.99, "magnetic_order": "none", "dimensions_of_bonding": 3, "is_polar": false, "nearest_neighbours_Å": {"Cu–O": 1.83, "Li–F": 1.89, "Li–O": 2.03}, "neighbours": {"Li1": "6 F (4 at 1.95 and 2 at 2.26 Å) [LiF₆ octahedron, uneven bonds, angles 85 to 95°]", "Li2": "6 O (2 at 2.09 and 4 at 2.12 Å) [LiO₆ octahedron, angles 79 to 101°]", "Li3": "3 F (2 at 1.89 and 1 at 2.51 Å) and 3 O (1 at 2.03 and 2 at 2.14 Å) [LiF₃O₃ octahedron, uneven bonds, angles 78 to 97°]", "Cu": "4 O at 1.83 Å [CuO₄ square, angles 85 to 95°]", "O1 and O2": "2 Cu at 1.83 Å (95° apart) and 3 Li at 2.03 to 2.14 Å", "F": "6 Li (4 at 1.89 to 1.95 and 2 at 2.26 to 2.51 Å)"}, "shortest_distances_of_other_pairs_Å": {"Li–Li": 2.71, "Cu–Cu": 2.71, "Li–Cu": 2.76}, "lowest_mixture_of_other_formulas": [{"formula": "LiCuO2", "space_group": "P2_1/c", "share_of_atoms": 0.667, "formation_energy_eV_per_atom": -1.28, "structure_is_from": "OQMD"}, {"formula": "LiF", "space_group": "Fm-3m", "share_of_atoms": 0.333, "formation_energy_eV_per_atom": -3.171, "structure_is_from": "the Materials Project"}], "energy_above_that_mixture_meV_per_atom": 33}, "notes_on_the_results": {"notes": ["Through its 6 F, Li1 shares edges with 12 Li, and corners with 6 Li (Li–F–Li 172 to 178°). Through its 6 O, Li2 shares edges with 6 Li and 2 Cu, and corners with 8 Cu. Through its 3 O and 3 F, Li3 shares edges with 9 Li and 1 Cu, and corners with 3 Li (Li–F–Li 172 to 178°) and 4 Cu. Through its 4 O, Cu shares edges with 2 Li and 2 Cu, and corners with 8 Li.", "No lower state came from starting with parallel or opposed spins.", "The band gap is indirect, from the zone-boundary point k = (0, 0, 0.5) to a point near k = (0, 0.29, 0.01). The least direct gap lies at a point near k = (0.12, 0.33, 0.1). Here k is in the reciprocal axes of the conventional cell."]}, "run_times": {"relaxation_and_ground_state": ["The learned potential PET-MAD, first guess at the structure, which DFT may not use (12 atoms): 16 s on 4 vCPUs (AMD EPYC).", "r²SCAN single point, 4 runs (12 atoms): from 10 s (192 k-points, light settings) to 17 s (392 k-points) on 4 vCPUs (Intel Xeon), summing to 51 s.", "r²SCAN single point, 2 runs: 6 s (24 atoms, 96 k-points, spin-polarised, light settings) and 8 s (12 atoms, 480 k-points) on 16 vCPUs (AMD EPYC).", "r²SCAN relaxation (12 atoms, 192 k-points, 7 steps): 5 s on 16 vCPUs (AMD EPYC).", "r²SCAN single point with band energies (12 atoms, 240 k-points, bands at 328 k-points): 10 s on 16 vCPUs (Intel Xeon).", "r²SCAN single point with band energies, 2 runs (12 atoms, 240 k-points): 7 s (bands at 15 k-points) and 19 s (bands at 46 k-points) on 4 vCPUs.", "Together these used 14 vCPU-minutes."]}}